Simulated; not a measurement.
{"property": "binding of a point defect to a dislocation", "host": "BP", "host_structure": "zinc-blende", "dislocation": "30° Shockley partial", "burgers_vector": "1/6⟨112⟩, 1.85 Å long", "line": "⟨110⟩", "glide_plane": "{111}", "core": "B core", "form": "glide set, with its core atoms paired along the line", "defect": "interstitial Cu", "series": ["Interstitials at the 30° Shockley partial (B core) in BP, by defect", "Interstitial Cu at the dislocations of BP, by dislocation"], "definition": "The defect's energy in the perfect crystal less that at its best place found at the core, each over the same cell without it, so that a positive value means attraction. The defect is defined by the atoms added and removed, and may take any shape. The main value has the Fermi level at the middle of each method's own gap, and on each side the charge that HSE06 makes stable there, among those found. The cores' own bands keep their filling.", "cell": "A periodic cell of 576 atoms, 12.8 Å long along the line, has two straight dislocations of opposite sign, joined by a ribbon of intrinsic stacking fault. Each lies 15 Å from the nearest other, and the cell was strained to cancel its mean stress, except along the line. The two cores are chemically unlike, and can carry opposite charges, which shifts each one's electrostatic potential. One dislocation takes the defect.", "method": "Plane-wave PAW DFT in our DFT code, at 0 K, with no vibrations or spin–orbit coupling. Every run has a cutoff of 330 eV (the middle of its fade, and below the program's default for many elements) and Gaussian smearing of 0.01 eV. r²SCAN relaxed the structures, at its own lattice. The values in HSE06 and a dielectric-dependent r²SCAN hybrid (11.4% exact exchange, which is 1/ε∞ in r²SCAN) are single points on those. Each supercell's energy follows our DFT code's search for lower electronic states, magnetic ones included. The reference is a perfect supercell of 576 atoms with the same length along the line. Forces are under 0.02 eV/Å, at the k-point (¼, ¼, ¼). Charged cells have Kumagai and Oba's correction, with r²SCAN's static permittivity (a mean of 8.8), and the two cells are aligned by the potential at the atoms farthest from the cores. A charge counts only where our own test finds its carriers bound to the defect, and not spread through the cell or along a core. A carrier that only a hybrid's own relaxation would trap is missed.", "search": "At the core the learned potential PET-MAD made 96 relaxations, from unlike hollows and other places and from random leaps. At each charge of the main search another learned potential relaxed 76 starts. In 40 more in all, the interstitial had changed places with a near atom. DFT relaxed 8 structures: the lowest of those, and at other charges its own lowest and some with a bond opened. The perfect crystal was searched likewise, with 5 in DFT.", "known_errors": "This kind of calculation missed its small check against measurements. In Si, r²SCAN binds neutral O 44% and neutral B 90% more strongly than measured, and neutral Au 53% more weakly, though measurements average over sites. A weaker check of sites, mostly against images of nitride alloys, passed with 9 of 10: in eight cases in GaN, AlN and diamond (four from one experiment) r²SCAN puts the solute on the observed side of the core, as its size alone would, and in GaN it picks the dislocation that gathers more Al, but not the one that gathers more Mg. Binding energies in other hosts, and the charge levels, are unchecked. In 15 repeats, a cell with 1.8 times the atoms changed r²SCAN's binding by 0.025 eV (3%) on average, and by up to 0.08 eV (20%) for a charged dopant in GaAs. In 5, a longer line changed it by 0.016 eV (1%) on average. In 29 random cases, two searches from different seeds, one twice as wide and neither with exchanges of atoms, gave main values within 0.05 eV in 25. For a vacancy and an interstitial in SiC they differed by 0.6 and 0.7 eV (19 and 66%). In 6 cases the energy at some charge differed by over 0.1 eV, so the other charges and the levels are less sure. On 67 bindings in 14 semiconductors, r²SCAN in VASP differed by 0.024 eV (2%) on average, and at most by 0.18 eV (43%), for Cu in InP. That leaves out five in which VASP ended in another spin state, and those in which it gave no value. In 58 tests of r²SCAN, PBEsol and RPBE on small cells, these settings gave forces within 0.5% of those at 600 eV with the default cores.", "doubts": ["A charged defect's binding here includes the electrostatic potential of a charged line, which depends on the distance to the other core, and in a real crystal on its screening."], "charge": {"at_the_core": 1, "in_the_perfect_crystal": 1}, "binding_energy_eV": {"r²SCAN": 1.9, "HSE06": 2.04, "dielectric-dependent r²SCAN hybrid": 1.95}, "agreement": "All find attraction. They span 0.14 eV, or 7% of their mean size.", "by_charge": {"+3": {"r²SCAN at the core": "leaves holes in a band", "r²SCAN in the perfect crystal": "not calculated"}, "+1": {"r²SCAN at the core": "5 B + 5 P at 2.22–2.71 Å, 0.0 μB", "r²SCAN in the perfect crystal": "4 B + 6 P at 2.05–2.36 Å, 0.0 μB", "binding_eV": {"r²SCAN": 1.9, "HSE06": 2.04}}, "0": {"r²SCAN at the core": "changes the other dislocation's bonds, probably by passing carriers to it", "r²SCAN in the perfect crystal": "leaves electrons in a band"}, "−1": {"r²SCAN at the core": "changes the other dislocation's bonds, probably by passing carriers to it", "r²SCAN in the perfect crystal": "leaves electrons in a band"}}, "charge_levels": {"about": "Transitions between the charges that count, in eV above the perfect crystal's valence edge, so with no shallow, hydrogen-like ones. HSE06 has only the charges that r²SCAN makes stable in or near its gap, at the core or in the crystal. The core's are given only within the window in which the clean core stays neutral, as judged by the clean array's bands and by opening a bond to trap two carriers.", "r²SCAN": {"crystal's_gap": 1.42, "in_the_perfect_crystal": "none found", "window": [0.15, 1.15], "at_the_core": "none found", "binding_eV_with_the_Fermi_level_at_the_window's_ends": [1.9, 1.9]}, "HSE06": {"crystal's_gap": 1.96, "in_the_perfect_crystal": "none found", "window": [0.16, 1.69], "at_the_core": "none found", "binding_eV_with_the_Fermi_level_at_the_window's_ends": [2.04, 2.04]}}, "by_place": {"about": "r²SCAN's binding at each unlike place that it relaxed, with the charge +1 there and in the perfect crystal.", "columns": ["x from the core's middle (Å)", "y", "the clean site's volume (% over the crystal's)", "nearest atoms", "binding (eV)"], "rows": [[0.2, 0.6, 3.0, "5 B + 5 P at 2.22–2.71 Å", 1.9], [0.2, -1.4, 4.8, "5 B + 3 P at 2.04–2.48 Å", 1.18]]}, "structures_in_r²SCAN": {"about": "Of the main states. Atoms are given in Å from the guest, with z along the line, and at the core y normal to {111}. The crystal's nearest neighbours are 1.96 Å apart. An interstitial's clean site is the six nearest atoms of the clean cell. A Löwdin charge depends on its basis, and suits only a comparison of the two places.", "clean_core": {"period_ang": 6.42, "in_6.42_ang_of_line": {"rings_of_3_4_5_or_7_atoms": {"5": 3}, "atoms_without_their_four_usual_neighbours": {"B bonded to 1 B and 3 P": 2}}, "shortest_and_longest_bonds_ang": {"B–P": [1.9, 2.07], "B–B": [1.89, 1.89]}, "least_and_greatest_bond_angle_deg": [88, 128]}, "at_the_core": {"ang_from_the_core's_middle": 0.7, "side": "the extra half-plane's (compressed)", "clean_site's_Voronoi_volume_percent_over_the_crystal's": 3.0, "electron's_potential_energy_at_the_clean_site_over_the_far_atoms'_eV": 0.46, "nearest_atoms": "5 B + 5 P at 2.22–2.71 Å", "host_atoms_that_moved_over_0.3_bonds": 0, "Lowdin_charge_e": 0.89, "moment_added_to_the_cell_muB": 0.0, "charge_correction_eV": 0.1, "atoms": ["Cu 0.00 0.00 0.00", "B -0.03 -0.01 -2.22", "P 1.56 -0.89 1.44", "B -0.11 -0.01 2.32", "P -1.73 -0.87 -1.30", "P -0.05 1.88 -1.62", "B 2.50 -0.19 -0.22", "P -0.09 1.87 1.77", "B -0.97 2.43 0.11", "P 1.66 -0.86 -1.92", "B -2.68 -0.20 0.35", "P -1.81 -0.84 2.03", "P 2.63 1.79 -0.09", "P -2.79 1.77 0.24", "B 1.36 -2.84 1.07", "B -1.56 -2.81 -0.96", "B 1.75 2.48 1.57", "B 1.78 2.49 -1.67"]}, "in_the_perfect_crystal": {"nearest_atoms": "4 B + 6 P at 2.05–2.36 Å", "host_atoms_that_moved_over_0.3_bonds": 0, "Lowdin_charge_e": 1.04, "moment_added_to_the_cell_muB": 0.0, "charge_correction_eV": 0.1, "atoms": ["Cu 0.00 0.00 0.00", "B 0.97 -0.69 -1.68", "B 0.97 -0.69 1.68", "B 0.00 2.06 0.00", "B -1.94 -0.69 0.00", "P -0.96 -1.36 -1.67", "P -0.96 -1.36 1.67", "P -1.93 1.36 0.00", "P 0.97 1.36 1.67", "P 0.97 1.36 -1.67", "P 1.93 -1.36 0.00"]}}, "run_times": ["r²SCAN relaxation of the host alone in the dipole's cell, with a search for lower electronic states, in our DFT code (576 atoms): 23 s on one H100.", "a search of a defect's sites and shapes, with the learned potential PET-MAD, 2 runs (576 atoms): 280 to 772 s each on 16 vCPUs (AMD EPYC).", "r²SCAN relaxation of the defect in the dipole's cell, with a search for lower electronic states, in our DFT code, 8 runs (577 atoms): 27 to 51 s each on one H100.", "relaxations with a learned potential, and not DFT, 10 runs (577 atoms): 4 to 18 s each on one shared H100.", "HSE06 single point of the defect in the dipole's cell, with a search for lower electronic states, in our DFT code (577 atoms): 41 s on one H100.", "HSE06 single point of the host alone in the dipole's cell, with a search for lower electronic states, in our DFT code (576 atoms): 33 s on one H100.", "r²SCAN relaxation of carriers that the clean core traps, in the dipole's cell, with a search for lower electronic states, in our DFT code, 2 runs (576 atoms): 23 to 29 s each on one H100.", "dielectric-dependent r²SCAN hybrid single point of the defect in the dipole's cell, with a search for lower electronic states, in our DFT code (577 atoms): 45 s on one H100.", "dielectric-dependent r²SCAN hybrid single point of the host alone in the dipole's cell, with a search for lower electronic states, in our DFT code (576 atoms): 44 s on one H100.", "r²SCAN relaxation of the host alone in the perfect supercell, with a search for lower electronic states, in our DFT code (576 atoms): 20 s on one H100.", "r²SCAN relaxation of the defect in the perfect supercell, with a search for lower electronic states, in our DFT code, 5 runs (577 atoms): 25 to 32 s each on one H100.", "HSE06 single point of the defect in the perfect supercell, with a search for lower electronic states, in our DFT code (577 atoms): 40 s on one H100.", "HSE06 single point of the host alone in the perfect supercell, with a search for lower electronic states, in our DFT code (576 atoms): 32 s on one H100.", "dielectric-dependent r²SCAN hybrid single point of the defect in the perfect supercell, with a search for lower electronic states, in our DFT code (577 atoms): 50 s on one H100.", "dielectric-dependent r²SCAN hybrid single point of the host alone in the perfect supercell, with a search for lower electronic states, in our DFT code (576 atoms): 41 s on one H100."]}